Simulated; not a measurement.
{"formula": "Zn5Se4S", "space_group": "P3m1", "property": "effective masses", "method": {"name": "r²SCAN without spin–orbit coupling or phonons, as the bare bands' conductivity masses, averaged over each edge's carriers at 300 K", "program": "The DFT code and BoltzTraP2 26.3.1", "known_error": "In our tests against HSE06 with spin–orbit coupling, r²SCAN's mean masses were 8% off for the electrons of 12 semiconductors and 13% off for the holes of nine, which were mostly too light."}, "notes": ["A carrier's mass is the harmonic mean over directions.", "The distance to the next band is the least at one k-point, among the states within 0.1 eV of the edge.", "Spin–orbit coupling splits a degenerate valence top, and can make the holes' density-of-states mass lighter.", "Values are capped at 50 mₑ. A heavier mass is only rough, and the interpolation's noise can make it far too light.", "The remaining notes are on the crystal's structure and ground state.", "The gap in r²SCAN is typically 20 to 30% too narrow, by our tests."], "values": {"electron_mass_mₑ": 0.16, "electron_masses_by_direction_mₑ": {"in the ab plane": 0.16, "along c": 0.15}, "electron_density_of_states_mass_mₑ": 0.15, "effective_density_of_conduction_states_at_300_K_per_cm3": 1.5e+18, "conduction_bottom_at": "Γ", "distance_to_the_next_conduction_band_eV": 0.34, "hole_mass_mₑ": 1.1, "hole_masses_by_direction_mₑ": {"in the ab plane": 0.75, "along c": "over 50"}, "hole_density_of_states_mass_mₑ": 1.5, "effective_density_of_valence_states_at_300_K_per_cm3": 4.8e+19, "valence_top_at": "Γ", "distance_to_the_next_valence_band_eV": 0.0}, "structure": {"cell": {"a": 3.962, "c": 32.532}, "sites": [["Zn", "1a", 0, 0, 0], ["Zn", "1a", 0, 0, 0.1954], ["Zn", "1a", 0, 0, 0.3905], ["Zn", "1a", 0, 0, 0.5936], ["Zn", "1a", 0, 0, 0.7967], ["Zn", "1b", "1/3", "2/3", 0.0934], ["Zn", "1b", "1/3", "2/3", 0.2888], ["Zn", "1b", "1/3", "2/3", 0.4921], ["Zn", "1b", "1/3", "2/3", 0.6952], ["Zn", "1b", "1/3", "2/3", 0.8982], ["Se", "1a", 0, 0, 0.1197], ["Se", "1a", 0, 0, 0.3151], ["Se", "1a", 0, 0, 0.5182], ["Se", "1a", 0, 0, 0.7213], ["Se", "1a", 0, 0, 0.9243], ["Se", "1b", "1/3", "2/3", 0.4166], ["Se", "1b", "1/3", "2/3", 0.6197], ["Se", "1b", "1/3", "2/3", 0.8228], ["S", "1b", "1/3", "2/3", 0.0215], ["S", "1b", "1/3", "2/3", 0.2169]], "relaxed_in": "r²SCAN", "starting_structure": "a calculated one from the Alexandria database"}, "ground_state": {"method": "r²SCAN", "program": "dft", "energy_above_hull_meV_per_atom": 12, "magnetic_order": "none"}, "notes_on_the_results": {"notes": ["Holes, whose edge lies at Γ: 0.75 mₑ in the ab plane and 91 along c, with a harmonic mean of 1.11. Their density-of-states mass, with all bands and valleys, is 1.54 mₑ. Two bands meet at the edge."]}, "run_times": {"this_property": ["r²SCAN single point with band energies, 2 runs (20 atoms, 36 k-points): 18 s (bands at 1 k-point) and 39 s (bands at 19 k-points) on 4 vCPUs (AMD EPYC).", "r²SCAN single point with band energies, 5 runs (20 atoms, 36 k-points): from 18 s (bands at 45 k-points) to 79 s (bands at 320 k-points) on 16 vCPUs (AMD EPYC), summing to 3.6 min.", "BoltzTraP2, band interpolation and Boltzmann transport (20 atoms, 13 bands, 164 irreducible k-points): 7 s on 4 vCPUs (Intel Xeon).", "Together these used 62 vCPU-minutes."]}}